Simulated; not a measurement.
{"formula": "EuPt2Si2", "space_group": "P4/nmm", "property": "vacancy", "of": {"defect": "Eu vacancy", "charge": 0}, "method": {"name": "r²SCAN supercell, relaxed in a fixed cell", "program": "dft", "known_error": "In 25 pure metals the vacancy's energy was 0.3 eV from the measured one on average and up to 1.1 eV off; no alloy or metallic compound was checked, and of magnetic compounds only two oxides, whose O vacancies were 0.3 and 0.9 eV too high."}, "notes": ["It is in an antiferromagnetic supercell of 80 atoms that repeats every 12.0 Å.", "Without a U, a semilocal functional misjudges the 4f shell of Eu. So a vacancy that changes the number of 4f electrons may be 1 eV or more off, and in an oxide one that adds to them is probably too cheap.", "In the compound the chemical potential of Eu is at most its element's, and wherever it is lower, the vacancy costs less by as much.", "The values leave out spin–orbit coupling.", "The remaining notes are on the crystal's structure and ground state.", "r²SCAN puts Eu's filled 4f levels too high, which narrows the gap of a compound of divalent Eu or closes it, and its volume can be 5% too small. It also binds trivalent Eu too weakly, by about 0.6 eV for each Eu atom beyond its usual error, in our test against measurement.", "r²SCAN can choose the wrong magnetic order in a metal."], "caution": "The crystal's structure or ground state is in some doubt; see the notes after the results.", "structure": {"origin_choice": 2, "cell": {"a": 4.241, "c": 9.887}, "sites": [["Eu", "2c", 0.25, 0.25, 0.2556], ["Pt", "2a", 0.75, 0.25, 0], ["Pt", "2c", 0.25, 0.25, 0.6232], ["Si", "2b", 0.75, 0.25, 0.5], ["Si", "2c", 0.25, 0.25, 0.8695]], "relaxed_in": "r²SCAN", "starting_structure": "a calculated one from the Open Quantum Materials Database"}, "values": {"formation_energy_with_its_atom_put_in_its_element_eV": 4.12, "the_same_with_no_atom_moved_eV": 4.19, "element_as": "distorted bcc Eu (space group Cmme, antiferromagnetic in r²SCAN)", "change_of_net_moment_muB": 7.0}, "ground_state": {"method": "r²SCAN", "program": "dft", "energy_above_hull_meV_per_atom": 0, "magnetic_order": "antiferromagnetic"}, "notes_on_the_results": {"notes": ["Relaxing moves the nearest atoms: 9 Si by 0.02 Å inwards on average; 9 Pt by between 0.04 Å inwards and 0.08 Å outwards.", "A learned potential (PET-OMat) gave DFT its first guess, and found no other low minimum by pushing the atoms around this vacancy.", "The remaining notes are on the crystal's structure and ground state.", "Spin–orbit coupling takes the ground state's density of states at the Fermi level from 0.68 to 0.96 per eV per atom. So large a change may come from a sharp peak, and is then unreliable."]}, "run_times": {"this_property": ["The learned potential PET-OMat, relaxations of a supercell with a vacancy (79 atoms, 1 defect position): 33 s on 16 vCPUs (Intel Xeon).", "r²SCAN relaxation in a fixed cell, 2 runs (16 k-points, spin-polarised, 4 steps): 79 s (79 atoms) and 83 s (80 atoms) on 16 vCPUs (AMD EPYC).", "r²SCAN single point, 4 runs (spin-polarised): from 11 s (20 atoms, 64 k-points) to 4.9 min (79 atoms, 5×5×5 k-mesh) on 16 vCPUs (AMD EPYC), summing to 6.7 min.", "Together these used 2.7 vCPU-hours.", "Its runs, timed or not, include those on the perfect crystal, but not any shared ones behind its element's energy."]}}